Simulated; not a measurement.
{"formula": "BiF3", "space_group": "Cmcm", "property": "electric field gradients and quadrupole couplings", "method": {"name": "r²SCAN", "program": "dft", "known_error": "In our tests on 74 crystals, 83 quadrupole couplings of various elements lay typically 10% from the measured ones, and within 25% four times in five, though small ones can be far off."}, "notes": ["The gradients are for atoms at rest. Vzz is the tensor's principal value of largest size. A coupling is the size of eQVzz/h, for the isotope's tabulated quadrupole moment Q (Stone, IAEA, INDC(NDS)-0833, 2021, and for Bi arXiv:2503.19488). A site's number counts its element's sites in the structure's order. The gradients are calculated with harder PAW data than usual, which can change the gradients at elements other than Bi by about a tenth.", "Spin–orbit coupling is left out, which can move the gradients at and beside Bi. In our tests it moved some heavy elements' by next to nothing, and Bi's in Bi₂Se₃ by over half.", "The remaining notes are on the crystal's structure and ground state.", "Without spin–orbit coupling, the gap in r²SCAN of a compound of Pb, Bi or Po can be far wider than the real one, as it is in PbTe and Bi₂Te₃.", "With spin–orbit coupling a gap in r²SCAN is usually too narrow, so it needn't be nearer the real one than the gap without."], "caution": "The crystal's structure or ground state is in some doubt; see the notes after the results.", "values": {"sites": {"Bi": {"Vzz_1e21_V_per_m2": -7.84, "asymmetry": 0.53, "Vzz_axis": "along b (towards a neighbouring F)", "isotope": "209Bi", "quadrupole_coupling_size_MHz": 80.0, "highest_NQR_line_MHz": 13.0}, "F1": {"Vzz_1e21_V_per_m2": 7.63, "asymmetry": 0.62}, "F2": {"Vzz_1e21_V_per_m2": -5.36, "asymmetry": 0.01}}}, "structure": {"cell": {"a": 3.818, "b": 7.868, "c": 7.248}, "sites": [["Bi", "4c", 0, 0.2494, 0.25], ["F", "4c", 0, 0.968, 0.25], ["F", "8f", 0, 0.3358, 0.5732]], "relaxed_in": "r²SCAN", "starting_structure": "a calculated one from the Alexandria database"}, "ground_state": {"method": "r²SCAN", "program": "dft", "energy_above_hull_meV_per_atom": 10, "magnetic_order": "none"}, "notes_on_the_results": {"notes": ["By Löwdin's projections, Bi's p orbital along the axis of Vzz holds 0.41 electrons, and the two across it 0.41 each on average. These counts move charge from anions to cations, so they compare only between sites with like neighbours, and to about 0.03 electron. In our tests an imbalance of under 0.2 electron followed the gradient poorly.", "The remaining notes are on the crystal's structure and ground state.", "The crystal lies 10 meV per atom above another structure of this formula, in space group Pnma."]}, "run_times": {"this_property": ["r²SCAN single point with electric field gradients (8 atoms, 400 k-points, 800 eV cutoff): 11 s on 4 vCPUs (AMD EPYC).", "r²SCAN single point (8 atoms, 400 k-points): 8 s on 4 vCPUs (AMD EPYC).", "Together these used 76 vCPU-seconds."]}}